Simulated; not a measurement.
{"formula": "NaBO2", "space_group": "R-3c", "property": "phonon spectrum", "method": {"name": "harmonic phonons by finite displacements in r²SCAN", "program": "The DFT code for the forces and phonopy 4.13 for the interpolation, with our own scripts for the force constants and sums", "known_error": "In our tests of r²SCAN on insulators without moments, the highest optical frequency at Γ, without any longitudinal shift, was typically 1.3% from the measured one (91 crystals) and the entropy at 298 K 1.2% (62), with nine in ten within about 6 and 4%, but one soft polar mode was 30% too low."}, "notes": ["The force constants are from frozen waves at 4 distinct wavevectors, on a superlattice that is at least 12 Å across.", "The LO–TO splitting is from Born charges and ε∞ found by perturbation theory with r²SCAN.", "The sums over the modes are given whether or not the crystal survives to each temperature, and leave out anharmonicity and thermal expansion.", "An instability between the calculated wavevectors could be missed, as could a weak one to a uniform strain.", "The Debye temperature is that of a Debye spectrum with the same mean frequency, and can lie far from the usual one, which rests on the sound waves.", "The dispersion's lines are in the reciprocal axes of the conventional cell, and run from Γ up to the wave that doubles the primitive cell. A point with * is interpolated, which is least sure for the lowest branches, and can make a real mode imaginary. At ζ = 0 the longitudinal modes have their shift for that direction.", "Wavevectors q are in the reciprocal axes of the conventional cell. After ≡ comes the shortest equivalent one.", "The remaining notes are on the crystal's structure and ground state.", "The gap in r²SCAN is typically 20 to 30% too narrow, by our tests."], "values": {"has_imaginary_modes": false, "highest_frequency_cm-1": 1589, "optical_frequencies_at_gamma_cm-1": [61, 98, 111, 125, 125, 133, 133, 136, 136, 146, 146, 148, 149, 149, 159, 165, 180, 182, 182, 193, 193, 203, 206, 217, 224, 231, 231, 236, 236, 239, 239, 250, 250, 368, 368, 391, 391, 474, 474, 479, 479, 611, 611, 625, 627, 681, 681, 696, 710, 710, 756, 774, 774, 964, 964, 974, 974, 1096, 1096, 1211, 1211, 1245, 1245, 1456, 1456, 1475, 1475, 1580, 1582], "frequencies_at_zone_boundary_cm-1": {"q = (0, 1/2, 1) ≡ (1/2, 1/2, 0)": [62, 68, 89, 94, 115, 126, 128, 128, 129, 134, 137, 141, 143, 146, 149, 151, 158, 168, 182, 182, 183, 188, 190, 196, 197, 203, 208, 210, 225, 226, 226, 243, 249, 252, 255, 259, 364, 377, 379, 388, 474, 480, 481, 481, 609, 620, 622, 624, 680, 681, 696, 710, 710, 757, 772, 774, 963, 965, 972, 975, 1096, 1096, 1206, 1212, 1250, 1293, 1464, 1464, 1520, 1531, 1567, 1588], "q = (1/2, 0, 1/2)": [77, 77, 91, 91, 113, 113, 122, 122, 127, 127, 140, 140, 146, 146, 152, 152, 154, 154, 179, 179, 182, 182, 187, 187, 201, 201, 213, 213, 228, 228, 238, 238, 252, 252, 269, 269, 370, 370, 385, 385, 476, 476, 480, 480, 613, 613, 625, 625, 696, 696, 696, 696, 742, 742, 774, 774, 968, 968, 970, 970, 1096, 1096, 1227, 1227, 1242, 1242, 1460, 1460, 1500, 1500, 1573, 1573], "q = (0, 0, 3/2) ≡ (0, 1, 1/2)": [107, 107, 107, 107, 108, 108, 118, 118, 135, 135, 135, 135, 149, 149, 159, 159, 159, 159, 182, 182, 182, 182, 194, 194, 196, 196, 196, 196, 235, 235, 235, 235, 245, 245, 267, 267, 373, 373, 373, 373, 480, 480, 480, 480, 615, 615, 621, 621, 696, 696, 696, 696, 737, 737, 773, 773, 968, 968, 968, 968, 1096, 1096, 1239, 1239, 1239, 1239, 1496, 1496, 1496, 1496, 1561, 1561]}, "dispersion_cm-1": {"(ζ, 0, 0)": {"ζ = 0": [0, 0, 0, 61, 98, 111, 125, 133, 133, 136, 136, 144, 146, 146, 148, 149, 149, 159, 165, 180, 182, 189, 193, 193, 203, 206, 217, 224, 231, 231, 236, 236, 239, 250, 250, 297, 368, 372, 391, 391, 474, 474, 479, 479, 611, 611, 625, 627, 681, 681, 696, 710, 710, 756, 774, 774, 963, 964, 974, 974, 1096, 1096, 1211, 1211, 1245, 1299, 1456, 1475, 1475, 1561, 1580, 1582], "ζ = 3/4*": [62, 88, 98, 109, 114, 119, 120, 121, 129, 132, 133, 135, 140, 147, 148, 158, 162, 167, 176, 183, 184, 188, 192, 195, 198, 203, 205, 209, 221, 223, 235, 244, 249, 251, 260, 262, 369, 371, 379, 385, 476, 478, 481, 481, 608, 621, 623, 624, 681, 681, 696, 710, 710, 757, 772, 774, 964, 964, 972, 973, 1096, 1097, 1206, 1210, 1260, 1286, 1462, 1466, 1516, 1544, 1557, 1588], "ζ = 3/2": [62, 68, 89, 94, 115, 126, 128, 128, 129, 134, 137, 141, 143, 146, 149, 151, 158, 168, 182, 182, 183, 188, 190, 196, 197, 203, 208, 210, 225, 226, 226, 243, 249, 252, 255, 259, 364, 377, 379, 388, 474, 480, 481, 481, 609, 620, 622, 624, 680, 681, 696, 710, 710, 757, 772, 774, 963, 965, 972, 975, 1096, 1096, 1206, 1212, 1250, 1293, 1464, 1464, 1520, 1531, 1567, 1588]}, "(ζ, ζ, 0)": {"ζ = 0": [0, 0, 0, 61, 98, 111, 125, 133, 133, 136, 136, 144, 146, 146, 148, 149, 149, 159, 165, 180, 182, 189, 193, 193, 203, 206, 217, 224, 231, 231, 236, 236, 239, 250, 250, 297, 368, 372, 391, 391, 474, 474, 479, 479, 611, 611, 625, 627, 681, 681, 696, 710, 710, 756, 774, 774, 963, 964, 974, 974, 1096, 1096, 1211, 1211, 1245, 1299, 1456, 1475, 1475, 1561, 1580, 1582], "ζ = 1/3*": [46, 55, 90, 103, 111, 114, 123, 131, 131, 133, 134, 139, 139, 145, 148, 149, 159, 168, 168, 181, 186, 189, 193, 195, 199, 202, 208, 215, 223, 226, 234, 242, 250, 254, 255, 263, 368, 377, 378, 389, 474, 480, 481, 481, 609, 618, 622, 626, 681, 681, 696, 710, 710, 757, 772, 774, 963, 964, 972, 975, 1096, 1097, 1207, 1211, 1249, 1294, 1460, 1469, 1501, 1547, 1570, 1587], "ζ = 1/2": [62, 68, 89, 94, 115, 126, 128, 128, 129, 134, 137, 141, 143, 146, 149, 151, 158, 168, 182, 182, 183, 188, 190, 196, 197, 203, 208, 210, 225, 226, 226, 243, 249, 252, 255, 259, 364, 377, 379, 388, 474, 480, 481, 481, 609, 620, 622, 624, 680, 681, 696, 710, 710, 757, 772, 774, 963, 965, 972, 975, 1096, 1096, 1206, 1212, 1250, 1293, 1464, 1464, 1520, 1531, 1567, 1588]}, "(0, 0, ζ)": {"ζ = 0": [0, 0, 0, 68, 98, 111, 125, 125, 133, 133, 136, 136, 146, 146, 148, 149, 149, 165, 165, 182, 182, 192, 193, 193, 203, 206, 217, 231, 231, 236, 236, 239, 239, 250, 250, 287, 368, 368, 391, 391, 474, 474, 479, 479, 611, 611, 625, 627, 681, 681, 710, 710, 747, 756, 774, 774, 963, 963, 974, 974, 1096, 1096, 1211, 1211, 1245, 1245, 1456, 1456, 1475, 1475, 1580, 1582], "ζ = 3/4*": [94, 94, 96, 99, 99, 112, 127, 127, 129, 129, 133, 137, 137, 144, 153, 153, 161, 161, 178, 178, 182, 194, 194, 195, 195, 203, 211, 219, 219, 228, 228, 241, 247, 252, 252, 274, 367, 367, 386, 386, 475, 475, 481, 481, 605, 622, 623, 626, 685, 685, 706, 706, 711, 757, 772, 775, 966, 966, 971, 971, 1095, 1097, 1213, 1213, 1262, 1262, 1457, 1457, 1521, 1521, 1556, 1586], "ζ = 3/2": [107, 107, 107, 107, 108, 108, 118, 118, 135, 135, 135, 135, 149, 149, 159, 159, 159, 159, 182, 182, 182, 182, 194, 194, 196, 196, 196, 196, 235, 235, 235, 235, 245, 245, 267, 267, 373, 373, 373, 373, 480, 480, 480, 480, 615, 615, 621, 621, 696, 696, 696, 696, 737, 737, 773, 773, 968, 968, 968, 968, 1096, 1096, 1239, 1239, 1239, 1239, 1496, 1496, 1496, 1496, 1561, 1561]}}, "density_of_states": {"bin_width_cm-1": 100, "percent_of_modes": [5, 30, 15, 6, 6, 0, 9, 8, 0, 6, 3, 0, 6, 0, 4, 5]}, "mean_frequency_cm-1": 527, "mean_frequency_by_element_cm-1": {"Na": 179, "B": 911, "O": 509}, "debye_temperature_of_the_mean_frequency_K": 1011, "widest_gap_cm-1": 188, "branch_groups": [{"branches": 36, "range_cm-1": [0, 297], "kinetic_energy_percent": {"Na": 50, "O": 44}}, {"branches": 4, "range_cm-1": [364, 391], "kinetic_energy_percent": {"O": 96}}, {"branches": 4, "range_cm-1": [474, 481], "kinetic_energy_percent": {"O": 78, "B": 21}}, {"branches": 4, "range_cm-1": [605, 627], "kinetic_energy_percent": {"O": 68, "B": 32}}, {"branches": 6, "range_cm-1": [680, 757], "kinetic_energy_percent": {"B": 80, "O": 19}}, {"branches": 2, "range_cm-1": [772, 775], "kinetic_energy_percent": {"O": 100}}, {"branches": 4, "range_cm-1": [963, 975], "kinetic_energy_percent": {"O": 85, "B": 15}}, {"branches": 2, "range_cm-1": [1095, 1098], "kinetic_energy_percent": {"B": 50, "O": 50}}, {"branches": 4, "range_cm-1": [1206, 1299], "kinetic_energy_percent": {"B": 67, "O": 33}}, {"branches": 6, "range_cm-1": [1454, 1589], "kinetic_energy_percent": {"B": 70, "O": 29}}], "zero_point_energy_meV_per_atom": 98.0, "vibrational_free_energy_meV_per_atom": {"50 K": 98, "100 K": 96, "200 K": 87, "298 K": 72, "600 K": -7, "1000 K": -160}, "vibrational_entropy_J_per_K_mol_atoms": {"50 K": 1.2, "100 K": 4.9, "200 K": 12.3, "298 K": 18.1, "600 K": 31.1, "1000 K": 42.4}, "isochoric_heat_capacity_J_per_K_mol_atoms": {"50 K": 3.0, "100 K": 8.0, "200 K": 13.1, "298 K": 16.1, "600 K": 20.9, "1000 K": 23.2}, "isochoric_specific_heat_at_298_K_J_per_g_K": 0.977, "mean_on_site_force_constant_N_per_m": {"Na": 48, "B": 664, "O": 394}, "rms_displacement_along_one_axis_at_298_K_Å": {"Na": 0.124, "B": 0.099, "O": 0.116}, "rms_displacement_along_one_axis_at_0_K_Å": {"Na": 0.068, "B": 0.057, "O": 0.064}, "rms_displacement_by_axis_at_298_K_Å": {"Na": {"c": 0.126, "perpendicular to c": 0.124}, "B": {"c": 0.112, "perpendicular to c": 0.091}, "O": {"c": 0.144, "perpendicular to c": 0.1}}}, "measured": ["The measured heat capacity is 16.48 J/(K·mol of atoms), at 298.15 K (quoted by the CRC Handbook of Chemistry and Physics, 2000).", "The measured standard entropy is 18.38 J/(K·mol of atoms), at 298.15 K (quoted by the CRC Handbook of Chemistry and Physics, 2000).", "A measured heat capacity is at constant pressure, and so tends to lie above one at constant volume. It also includes any share of the spins and of the conduction electrons.", "A measured entropy includes any share of the spins and of the conduction electrons, and what expansion adds, which a value at a fixed volume leaves out.", "Measured: heat capacity 65.9 J/(mol K) (298.15 K).", "Measured: heat capacity 65.9 J/(mol K), or 16.5 J/(K·mol of atoms) (298.15 K).", "Measured: standard entropy 74 J/(mol K) (trigonal, 298 K).", "Measured: standard entropy 73.54 J/(mol K), or 18.39 J/(K·mol of atoms) (298 K).", "Measured: standard entropy 73.5 J/(mol K) (298 K)."], "structure": {"cell": {"a": 11.861, "c": 6.346}, "sites": [["Na", "18e", 0.4376, 0, 0.25], ["B", "18e", 0.1213, 0, 0.25], ["O", "18e", 0.2315, 0, 0.25], ["O", "18e", 0.8834, 0, 0.25]], "relaxed_in": "r²SCAN", "starting_structure": "a calculated one from the Materials Project"}, "ground_state": {"method": "r²SCAN", "program": "dft", "energy_above_hull_meV_per_atom": 0, "magnetic_order": "none"}, "notes_on_the_results": {"notes": ["The optical frequencies at Γ are without the shift of the longitudinal modes, which takes none above the highest.", "The zone's boundary is listed only where a wave doubles the cell. The softest mode there has 56% of its kinetic energy on O and 35% on Na, and moves the atoms mostly along c. O moves furthest."]}, "run_times": {"this_property": ["r²SCAN single point, 17 runs (24 atoms, 40 k-points): 12 to 21 s each on 4 vCPUs (AMD EPYC), summing to 4.7 min.", "r²SCAN single point, 45 runs (48 atoms, 20 k-points): 11 to 18 s each on 16 vCPUs (AMD EPYC), summing to 9.9 min.", "r²SCAN DFPT permittivity and Born charges with their ground state (24 atoms, 54 k-points, further k-points of its own for the field's response): 11 s on 16 vCPUs (AMD EPYC).", "phonopy, phonon spectrum and thermal properties from given force constants (24 atoms): 9 s on 4 vCPUs (AMD EPYC).", "phonopy, phonon density of states from given force constants (24 atoms): 6 s on 4 vCPUs (AMD EPYC).", "phonopy, phonon dispersion from given force constants (24 atoms): 3 s on 4 vCPUs (AMD EPYC).", "Together these used 3.0 vCPU-hours."]}}